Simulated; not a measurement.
{"formula": "SrZnIn", "space_group": "C2/m", "property": "optical response and colour of a metal", "method": {"name": "r²SCAN", "program": "dft", "known_error": "In our tests on 21 metals, its reflectance near 633 nm missed the measured one by 4 percentage points in the median, but by 19 to 28 in copper, TiN and AuAl₂, and in an earlier test by 38 in VN."}, "notes": ["The spectrum is that of independent particles, without local fields or spin–orbit coupling. The free electrons' damping isn't calculated, but taken as 0.1 eV. The transitions between bands are smeared by 0.1 eV, and their lifetimes, which would smooth peaks and dips, are left out.", "A reflectance is a flat surface's at normal incidence, and the colour is that of its mirror reflection in daylight. They and ε are means over polarisations. The film is free-standing and has that mean ε, and the sunlight is AM1.5G. The sphere is far smaller than the wavelength, and a value for a range is a mean over photon energy. The dip is the lowest clear local minimum from 390 to 750 nm, and its place is only rough.", "The lowest plasmon is taken as the first energy at which ε₁ rises through zero with an ε₂ under 2, or under 5 if that zero is sharp. The strongest peak of energy loss can lie far higher. Over 8 eV ε₁ often grazes zero, so the plasmon can be many eV wide, and another zero could have counted. Its energy hasn't been tested against measurement."], "structure": {"cell": {"a": 11.418, "b": 4.796, "c": 7.907, "beta": 132.63}, "sites": [["Sr", "4i", 0.0469, 0, 0.3005], ["Zn", "4i", 0.3455, 0, 0.2932], ["In", "4i", 0.3283, 0, 0.8926]], "relaxed_in": "r²SCAN", "starting_structure": "a calculated one, made by putting other elements into a structure from the Materials Project or the Crystallography Open Database and relaxing it with the learned potential PET-OMat"}, "values": {"unscreened_plasma_energy_of_free_electrons_eV": 3.72, "least_unscreened_plasma_energy_over_polarisations_eV": 3.08, "polarisation_of_plasmon_and_onset": "in the direction in which the crystal conducts best", "lowest_plasmon_eV": 10.9, "interband_onset_eV": null, "reflectance_percent": {"450 nm": 52, "550 nm": 60, "633 nm": 62, "650 nm": 61}, "permittivity_at_633_nm": {"ε1": -4.9, "ε2": 25}, "dip_in_reflectance": {"wavelength_nm": 450, "reflectance_percent": 52}, "interband_ε2": {"0.5 eV": 27, "0.75 eV": 32, "1 eV": 29, "1.25 eV": 22, "1.5 eV": 25, "2 eV": 24, "3 eV": 12, "5 eV": 3.9}, "plasmonic_quality_−ε1/ε2_at_633_nm": 0.19, "colour_CIELAB": {"L*": 82, "a*": 0, "b*": 7, "C*": 7}, "sunlight_absorbed_by_an_opaque_piece_percent": 42, "daylight_through_a_10_nm_film_percent": 23, "width_of_hyperbolic_range_eV": 0.0, "absorption_of_a_small_sphere_in_water_um2_per_um3": {"400 to 700 nm": 17, "700 to 1350 nm": 4.9}, "mean_interband_ε2_from_800_to_2500_nm": 27}, "ground_state": {"method": "r²SCAN", "program": "dft", "energy_above_hull_meV_per_atom": 12, "magnetic_order": "none"}, "notes_on_the_results": {"notes": ["The free electrons' plasma energy is 3.72 eV (4.2 along b, 3.8 at 22° from a and 3.1 at 21° from c). The plasmon is given for light polarised in the direction in which the crystal conducts best. That polarisation's ε₁ first rises through zero at 0.94 eV, but with an ε₂ of 37 that is too damped to count as a plasmon. The lowest zero that is sharp, or has little loss, is the plasmon at 10.90 eV.", "Up to 8 eV, the mean ε₂ of the transitions between bands has local peaks of 33 at 0.8 eV and 27 at 1.8 eV. For light polarised in the direction in which the crystal conducts best, the ε₂ of the transitions between bands is already over 1 at 0.3 eV, the lowest energy that is looked at, so no onset is given. A clear window, in which it stays under 1 just above the plasmon, is looked for only where the plasmon lies under 5 eV.", "At 633 nm, depending on the polarisation, the reflectance runs from 60 to 63%, a contrast of 3 points.", "The absorption of a small sphere of it in water has no strong, clear peak between 0.5 and 5 eV, but rises to 133 μm² per μm³ by 5 eV. The sphere's plasmon needs ε₁ near −3.5 and a small ε₂.", "From 0.56 eV to 1.88 eV, ε₁ is negative for one polarisation and positive for another, and that is the widest of several such stretches. But to count as hyperbolic it has to be larger in size than ε₂ in both, and no such range is 0.05 eV wide. Within that stretch it comes nearest at 1.04 eV, where ε is −11 + 31i at 18° from a and 14 + 19i at 25° from c.", "The remaining notes are on the crystal's structure and ground state.", "Another structure of this formula, one from OQMD in space group Pnma, lies 8 meV per atom below the crystal."]}, "run_times": {"this_property": ["r²SCAN single point with independent-particle optics (6 atoms, 384 k-points, 55 empty bands): 87 min on 4 vCPUs (AMD EPYC)."]}}